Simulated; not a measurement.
{"what": "The least recoil energy that knocks F off a surface, as in sputtering and in the ion step of plasma atomic layer etching", "surface": "Si(111), with one H on each top Si atom, then modified (added HF: 3 in the cell, or 2.6 per nm²)", "kick": "It's given to the F atom, along the outward normal.", "series": "Other records change the material, its ending, the modifier, its coverage, the kicked atoms or the angle.", "method": "Born–Oppenheimer molecular dynamics in plane-wave PAW DFT, with r²SCAN in VASP, a cutoff of 400 eV and no dipole correction. It has a shifted 2×2 mesh, Gaussian smearing of 0.08 eV, whose free energy it follows, and the PAW files F, H and Si.", "search": "The kicked atoms are given one common velocity, and the rest start still, at 0 K. Velocity Verlet moves them on VASP's forces, with no thermostat and a time step that keeps each move under about 0.1 Å. As bonds stretch, the electrons are solved again from spin-polarised starts, and a lower state is taken. A trial near the threshold then goes back to about where that state became the lower. The energy that it still gains is added to the outward motion of the kicked atoms and their ligands. A trial ends once the leading atom has turned back, or has come clear, with whatever it carries, by 2.5 Å more than the covalent radii's sum and at least 4 Å, or by 0.8 Å less once it's over the whole slab and pulled by under 0.2 eV/Å. One that does neither in 1.6 ps or 700 steps, or that nears the slab's next image, counts as not leaving. One that is clear counts as leaving if it has energy to spare. That is its kinetic energy along the normal, less the binding that remains and the numerical drift of the total energy, of which a hot molecule, or one with atoms that weren't kicked, is charged only its rise's share. The binding comes from the slab and the fragment calculated apart, each neutral and as it stands. Kicks are tried until one that takes it off and one that doesn't lie within 6%. That assumes that a stronger kick never does less, which can fail where the atom runs into others or can take them with it. Where that seemed likely, a weaker kick was tried too.", "limits": "This is one site and one direction, and counts only the first flight. What leaves is taken to be neutral, and the electrons stay in their lowest state that was found. Their total spin is free to change, which a real flight may be too quick for, and would then cost more. There are no vibrations, which would spread the threshold, and no spin–orbit coupling, which would lower it for a heavy open-shell atom. It isn't the ion energy at which sputtering begins, since an ion passes on only part of its energy, and that has to be turned outwards.", "check_against_measurements": "Three thresholds in r²SCAN were checked against electron-beam damage. A threshold's largest part is the energy to free an atom, which was checked by 24 elements' cohesive energies, without zero-point or spin–orbit terms. In r²SCAN those are a mean of 0.36 eV (6%) off, and the differences between elements 0.51 eV (25%), of which 94% have the right sign. The three thresholds meet the marks that were set beforehand, but those differences miss theirs, of 20%, so a comparison between elemental solids is rough. Its bonds to other elements weren't checked.", "slab": "F₃H₂₁Si₅₄, over 115 Å². The slab was cut from the bulk crystal, with 3 bilayers and an H-capped back. The lowest bilayer and its H are held. The modified layer is the lowest, in r²SCAN+rVV10 in our DFT code, of those that learned potentials proposed after 7,464 trial structures. A plasma leaves a layer that is less ordered, and often thicker. Its lattice is r²SCAN+rVV10's, from our DFT code. Its free atoms were relaxed in r²SCAN in VASP, to a largest force of 0.04 eV/Å.", "threshold_in_r²SCAN": {"eV": 4.79, "between_eV": [4.707, 4.881], "found": "as the middle of those two kicks, to within 1.8%", "the_F_leaves_just_above_it_as": "F₃Si"}, "the_kicked_atoms": {"about": "In r²SCAN, before the kick. Bonds are judged by distance, up to 1.25 times the covalent radii's sum, but none is counted between a compound's cations, and only one for an H on a non-metal. Bader's charges scatter by about 0.1 e between like atoms, and divide a bond between the host's own atoms unreliably.", "kicked_mass_Da": 19.0, "depth_of_the_F_under_the_highest_atom_Å": 0.0, "bonds_to_the_rest_Å": {"F–Si": [1.59]}, "Bader_charges_e": {"the_kicked_F": -0.84, "mean_of_the_atoms_that_hold_it": {"Si": 2.08}}, "the_slab's_gap_on_these_k_points_eV": 1.56}, "frozen_removal_energy": {"about": "The energy to take the kicked atoms far away with every atom frozen, theirs and the slab's, as single points on the r²SCAN structure. The slab and the free atoms are each neutral, and each the lowest that a few starting spins led to. The other methods start from r²SCAN's electronic states, and only rVV10 has long-range dispersion. Nothing relaxes, so it's more than a desorption energy.", "eV": {"r²SCAN": 6.76, "r²SCAN+rVV10": 6.8, "PBEsol": 7.07, "RPBE": 6.44, "HSE06": 6.62}, "the_methods": "agree that it costs energy", "spread_eV": 0.62, "spread_%_of_r²SCAN's": 9.2, "moments_in_r²SCAN_μB": {"free F": 1, "the slab that is left": 1.0}}, "trials_in_r²SCAN": [{"kick_eV": 4.001, "outcome": "the F turned back", "after_fs": 111, "steps_calculated": 74, "highest_rise_Å": 2.04, "drift_of_the_total_energy_%_of_the_kick": 3.2}, {"kick_eV": 4.378, "outcome": "the F turned back", "after_fs": 119, "steps_calculated": 84, "highest_rise_Å": 2.17, "gained_by_changes_of_spin_state_eV": 0.03, "drift_of_the_total_energy_%_of_the_kick": 3.1}, {"kick_eV": 4.707, "outcome": "the F turned back", "after_fs": 165, "steps_calculated": 117, "highest_rise_Å": 2.46, "gained_by_changes_of_spin_state_eV": 0.03, "drift_of_the_total_energy_%_of_the_kick": 3.3}, {"kick_eV": 4.881, "outcome": "F₃Si leaves", "after_fs": 234, "steps_calculated": 157, "highest_rise_Å": 2.81, "kinetic_energy_along_the_normal_eV": 0.22, "binding_that_remains_eV": 0.04, "spare_eV": 0.16, "gained_by_changes_of_spin_state_eV": 0.01, "drift_of_the_total_energy_%_of_the_kick": 2.5}, {"kick_eV": 5.061, "outcome": "F₃Si leaves", "after_fs": 222, "steps_calculated": 149, "highest_rise_Å": 2.63, "kinetic_energy_along_the_normal_eV": 0.32, "binding_that_remains_eV": 0.04, "spare_eV": 0.26, "gained_by_changes_of_spin_state_eV": 0.02, "drift_of_the_total_energy_%_of_the_kick": 1.9}, {"kick_eV": 5.85, "outcome": "F₃Si leaves", "after_fs": 156, "steps_calculated": 110, "highest_rise_Å": 2.52, "kinetic_energy_along_the_normal_eV": 0.58, "binding_that_remains_eV": 0.03, "spare_eV": 0.53, "gained_by_changes_of_spin_state_eV": 0.04, "drift_of_the_total_energy_%_of_the_kick": 1.2}, {"kick_eV": 9.109, "outcome": "F₃Si leaves", "after_fs": 125, "steps_calculated": 97, "highest_rise_Å": 2.98, "kinetic_energy_along_the_normal_eV": 1.22, "binding_that_remains_eV": 0.03, "spare_eV": 1.13, "gained_by_changes_of_spin_state_eV": 0.03, "drift_of_the_total_energy_%_of_the_kick": 1.8}, {"kick_eV": 9.764, "outcome": "F₃Si leaves", "after_fs": 125, "steps_calculated": 94, "highest_rise_Å": 3.68, "kinetic_energy_along_the_normal_eV": 1.38, "binding_that_remains_eV": 0.04, "spare_eV": 1.27, "gained_by_changes_of_spin_state_eV": 0.04, "drift_of_the_total_energy_%_of_the_kick": 1.5}], "the_slowest_flight_that_left": {"about": "In r²SCAN, after the kick of 4.881 eV. The rise, the kinetic energy and the pull are along the normal, for the centre of mass of the kicked atoms with any ligands that hung on them, less any that have broken away. Their moment is that within the PAW spheres, which hold only part of it.", "columns": ["fs", "rise_Å", "kinetic_energy_eV", "the_cell's_potential_energy_eV", "pull_back_eV_per_Å", "moment_μB"], "rows": [[7.88, 0.54, 3.95, 0.82, 3.06, 0.0], [16.75, 1.03, 2.17, 1.78, 4.0, 0.0], [33.25, 1.52, 0.17, 1.93, 3.08, 0.0], [55.75, 2.02, 0.88, 3.13, 2.98, 0.04], [142.75, 2.5, 0.07, 4.06, 1.82, 0.06]], "hardest_pull_eV_per_Å": 4.23, "at_a_rise_of_Å": 1.37, "as_F₃Si_comes_clear": {"angle_from_the_normal_deg": 44, "kinetic_energy_of_its_sideways_motion_eV": 0.21, "kinetic_energy_of_its_rotation_and_vibration_eV": 0.61, "kinetic_energy_of_the_slab_eV": 0.21, "largest_move_of_an_atom_of_the_slab_Å": 2.3}}, "least_energy_of_a_particle_that_could_give_the_kick": {"about": "By the kinematics of one elastic head-on collision, from the r²SCAN threshold. They hold only for one direct hit from behind the atom, as by an electron that has crossed a thin foil, and aren't thresholds for a plasma's ions.", "an_ion_eV": {"He": 8.34, "Ne": 4.8, "Ar": 5.49, "Kr": 7.96, "Xe": 10.9}, "an_electron_keV": 39.9}, "tests_of_the_method": {"The frozen removal energy in r²SCAN on a Γ-centred 3×3 mesh": {"eV": 6.76, "difference_eV": 0.0, "difference_%": 0.0}}, "structure": {"about": "In Å, with atoms counted from 0.", "cell": [[11.531, 0.0, 0.0], [-5.766, 9.986, 0.0], [0.0, 0.0, 25.6]], "symbols": ["Si", "Si", "Si", "Si", "Si", "Si", "Si", "Si", "Si", "Si", "Si", "Si", "Si", "Si", "Si", "Si", "Si", "Si", "H", "H", "H", "H", "H", "H", "H", "H", "H", "Si", "Si", "Si", "Si", "Si", "Si", "Si", "Si", "Si", "Si", "Si", "Si", "Si", "Si", "Si", "Si", "Si", "Si", "Si", "Si", "Si", "Si", "Si", "Si", "Si", "Si", "H", "H", "H", "H", "F", "F", "H", "F", "Si", "Si", "Si", "Si", "Si", "Si", "Si", "Si", "Si", "Si", "H", "H", "H", "H", "H", "H", "H"], "positions": [[1.922, 7.767, 3.496], [5.766, 1.11, 3.496], [3.844, 4.438, 3.496], [5.766, 7.767, 3.496], [9.609, 1.11, 3.496], [7.687, 4.438, 3.496], [-1.922, 7.767, 3.496], [1.922, 1.11, 3.496], [0.0, 4.438, 3.496], [0.0, 6.658, 4.28], [3.844, 0.0, 4.28], [1.922, 3.329, 4.28], [3.844, 6.658, 4.28], [7.687, 0.0, 4.28], [5.766, 3.329, 4.28], [-3.844, 6.658, 4.28], [0.0, 0.0, 4.28], [-1.922, 3.329, 4.28], [1.922, 7.767, 2.0], [5.766, 1.11, 2.0], [3.844, 4.438, 2.0], [5.766, 7.767, 2.0], [9.609, 1.11, 2.0], [7.687, 4.438, 2.0], [-1.922, 7.767, 2.0], [1.922, 1.11, 2.0], [0.0, 4.438, 2.0], [3.836, 6.654, 6.63], [7.684, -0.002, 6.636], [5.762, 3.327, 6.638], [-3.844, 6.653, 6.624], [-5.769, 9.987, 6.623], [-1.921, 3.328, 6.64], [-0.002, 6.654, 6.631], [3.863, 0.011, 6.608], [1.919, 3.328, 6.631], [1.918, 5.544, 7.425], [-0.009, 8.87, 7.421], [3.834, 2.213, 7.424], [5.763, 5.554, 7.415], [3.847, 8.872, 7.414], [7.686, 2.217, 7.426], [-1.927, 5.555, 7.422], [-3.821, 8.889, 7.341], [0.006, 2.209, 7.422], [5.753, 5.512, 9.765], [3.81, 8.883, 9.764], [7.68, 2.215, 9.778], [-5.952, 7.657, 10.658], [-0.012, 8.881, 9.772], [3.841, 2.206, 9.774], [5.76, 1.105, 10.55], [5.404, 7.562, 12.972], [-2.86, 8.303, 11.182], [5.76, 1.104, 12.043], [-3.755, 8.928, 8.828], [-4.686, 8.381, 10.466], [-4.902, 6.786, 13.622], [5.409, 9.013, 13.619], [7.682, 9.999, 11.152], [4.091, 6.838, 13.492], [-1.938, 5.545, 9.772], [-0.011, 2.206, 9.772], [1.905, 5.538, 9.778], [3.839, 4.418, 10.514], [1.904, 7.773, 10.512], [7.683, 4.432, 10.55], [9.602, 1.107, 10.55], [-0.032, 4.419, 10.507], [-1.612, 7.581, 10.87], [1.913, 1.46, 10.865], [-0.985, 7.223, 12.174], [3.864, 4.407, 12.005], [9.602, 1.099, 12.042], [7.675, 4.433, 12.041], [1.917, 2.16, 12.18], [-0.044, 4.411, 11.999], [1.904, 7.803, 12.003]], "held_atoms": [0, 1, 2, 3, 4, 5, 6, 7, 8, 9, 10, 11, 12, 13, 14, 15, 16, 17, 18, 19, 20, 21, 22, 23, 24, 25, 26], "kicked_atoms": [57], "direction_of_the_kick": [0, 0, 1], "moves_of_over_0.2_Å_by_the_end_of_the_trial_at_4.881_eV": {"Si 46": [0.06, 0.02, -0.19], "Si 48": [0.05, 0.04, -0.24], "Si 52": [-0.89, 0.51, 2.76], "H 53": [-0.16, -0.06, -0.33], "H 56": [-1.65, -0.81, 1.39], "F 57": [-3.23, 2.03, 2.68], "F 58": [-0.16, 0.09, 1.06], "H 59": [-0.14, -0.25, -0.34], "F 60": [-0.18, -0.13, 1.6], "Si 70": [0.03, -0.23, -0.1], "H 71": [-0.3, 0.11, 0.06], "H 73": [0.12, -0.16, -0.13], "H 75": [0.06, -0.45, -0.01], "H 77": [0.24, 0.08, -0.11]}}, "run_times": ["r²SCAN relaxation in VASP (78 atoms): 417 s on 32 vCPUs (AMD EPYC).", "single point in VASP (r²SCAN), 9 runs (74 to 78 atoms): 92 to 544 s each on 32 vCPUs (AMD EPYC, Intel Xeon).", "single points of a free atom or molecule in VASP, in several spin states (r²SCAN), 6 runs (1 to 4 atoms): 45 to 91 s each on 16 vCPUs (AMD EPYC, Intel Xeon).", "a leg of a r²SCAN trajectory in VASP, 23 runs (78 atoms): 1,011 to 4,925 s each on 32 vCPUs (AMD EPYC, Intel Xeon).", "single points in VASP (r²SCAN, r²SCAN+rVV10, PBEsol, RPBE), 2 runs (77 to 78 atoms): 142 to 274 s each on 32 vCPUs (AMD EPYC).", "single points of a free atom or molecule in VASP, in several spin states (r²SCAN, r²SCAN+rVV10, PBEsol, RPBE) (1 atoms): 59 s on 16 vCPUs (AMD EPYC).", "r²SCAN single point in VASP, with Bader's charges by critic2 (78 atoms): 123 s on 32 vCPUs (Intel Xeon).", "single points in VASP (r²SCAN, HSE06), 2 runs (77 to 78 atoms): 759 to 2,106 s each on 32 vCPUs (AMD EPYC, Intel Xeon).", "single points of a free atom or molecule in VASP, in several spin states (r²SCAN, HSE06) (1 atoms): 47 s on 16 vCPUs (AMD EPYC)."]}